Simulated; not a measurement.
{"formula": "SrCa4O5", "space_group": "C2/m", "property": "dielectric response", "method": {"name": "r²SCAN perturbation theory, at 0 K", "program": "dft", "known_error": "In our tests against measurements, in r²SCAN, electronic permittivities of main-group and closed-shell compounds were typically 4% too high (65 crystals), and static ones under 20 were 4% off (85, mostly measured at room temperature)."}, "notes": ["The indices and the reflectance, at normal incidence, hold well below the gap and above the vibrations, and the polarisability is by Clausius and Mossotti's relation.", "Tensors have x along a and y in the plane of a and b, and a Born tensor is that of the atom at its site's listed position, with a row for each direction of the field. An element's sites are numbered in the structure's order.", "The listed frequencies are harmonic, at Γ and transverse, with each degenerate set given once. Stability away from Γ wasn't calculated.", "The remaining notes are on the crystal's structure and ground state.", "The gap in r²SCAN is typically 20 to 30% too narrow, by our tests."], "structure": {"cell": {"a": 11.429, "b": 3.44, "c": 8.452, "beta": 119.49}, "sites": [["Sr", "2a", 0, 0, 0], ["Ca", "4i", 0.1979, 0, 0.7962], ["Ca", "4i", 0.399, 0, 0.5952], ["O", "2c", 0, 0, 0.5], ["O", "4i", 0.2039, 0, 0.3082], ["O", "4i", 0.3951, 0, 0.1074]], "relaxed_in": "r²SCAN", "starting_structure": "a calculated one from the Alexandria database"}, "values": {"static_permittivity": 15.4, "electronic_permittivity": 3.53, "ionic_permittivity": 11.9, "refractive_index": 1.88, "principal_refractive_indices": [1.878, 1.878, 1.878], "birefringence": 0.0, "reflectance_below_the_gap": 0.093, "electronic_polarisability_Å3_per_formula_unit": 15.8, "static_permittivity_tensor": [[15.1, 0, 0.4], [0, 15.3, 0], [0.4, 0, 15.9]], "electronic_permittivity_tensor": [[3.53, 0, 0], [0, 3.53, 0], [0, 0, 3.53]], "born_charges_e": [{"site": "Sr", "mean": 2.45, "tensor": [[2.49, 0, -0.01], [0, 2.39, 0], [-0.04, 0, 2.48]]}, {"site": "Ca1", "mean": 2.32, "tensor": [[2.29, 0, -0.02], [0, 2.36, 0], [-0.02, 0, 2.32]]}, {"site": "Ca2", "mean": 2.32, "tensor": [[2.34, 0, 0.02], [0, 2.31, 0], [0.04, 0, 2.31]]}, {"site": "O1", "mean": -2.31, "tensor": [[-2.31, 0, 0.02], [0, -2.32, 0], [-0.03, 0, -2.31]]}, {"site": "O2", "mean": -2.35, "tensor": [[-2.33, 0, -0.05], [0, -2.31, 0], [-0.05, 0, -2.4]]}, {"site": "O3", "mean": -2.36, "tensor": [[-2.38, 0, 0.05], [0, -2.4, 0], [0.07, 0, -2.31]]}], "infrared_active_frequencies_cm-1": [132, 155, 178, 184, 231, 245, 251, 268, 291, 293, 314, 320, 337, 438, 456], "permittivity_that_each_adds": [0.08, 0.03, 0.01, 0.03, 3.38, 2.91, 2.23, 1.26, 0.13, 0.27, 0.66, 0.56, 0.29, 0.04, 0.04], "other_optical_frequencies_cm-1": [175, 180, 190, 216, 263, 269, 291, 331, 337, 340, 438, 477], "highest_polar_longitudinal_frequency_cm-1": 553}, "ground_state": {"method": "r²SCAN", "program": "dft", "energy_above_hull_meV_per_atom": 20, "magnetic_order": "none"}, "notes_on_the_results": {"notes": ["Of the 11.9 that the ions add to the mean permittivity, 3.38 comes from the vibration at 231 cm⁻¹ (kinetic energy 80% O and 17% Ca), 2.91 from that at 245 cm⁻¹ (77% O and 23% Ca) and 2.23 from that at 251 cm⁻¹ (50% O and 41% Ca). The polar vibrations' mean frequency, weighted by what each adds and taken over inverse squares, is 251 cm⁻¹.", "The lowest optical vibration's kinetic energy is 66% Sr and 25% Ca, and the highest one's 88% O and 12% Ca.", "The structure's symmetry forbids piezoelectricity."]}, "run_times": {"this_property": ["r²SCAN DFPT Γ-point phonons, permittivity and Born charges with their ground state (10 atoms, 81 k-points, further k-points of its own for the field's response): 19 s on 16 vCPUs (AMD EPYC)."]}}